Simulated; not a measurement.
{"formula": "Bi2Ga4O9", "space_group": "Pbam", "property": "the elastic constants, and the bulk, shear and Young's moduli", "method": {"name": "small strains, starting from the crystal as relaxed in r²SCAN+D3", "program": "our DFT code", "run_in": "r²SCAN+D3", "as_run": ["Our DFT code strained the relaxed crystal, in r²SCAN+D3."], "in_general": "The cell is strained slightly along each independent direction, its atoms are relaxed, and the elastic constants are read from the stresses, in the ground state's own method and magnetic order. The moduli are Hill's means for a dense polycrystal at 0 K. They say how a perfect crystal gives at first, and nothing of when it yields or breaks. Our DFT code, VASP or ABINIT gives the forces and stresses, and our own scripts fit the constants to them. Outside our DFT code they also relax the atoms, and they correct VASP's stress for its cutoff."}, "notes": ["Our DFT code strained the relaxed crystal, in r²SCAN+D3."], "structure": {"cell": {"a": 7.921, "b": 8.28, "c": 5.888}, "sites": [["Bi", "4g", 0.1722, 0.3312, 0], ["Ga", "4e", 0, 0, 0.2578], ["Ga", "4h", 0.1492, 0.6643, 0.5], ["O", "2d", 0, 0.5, 0.5], ["O", "4g", 0.148, 0.0693, 0], ["O", "4h", 0.1314, 0.0941, 0.5], ["O", "8i", 0.1309, 0.7935, 0.2425]], "relaxed_in": "r²SCAN+D3", "starting_structure": "a measured one from the Crystallography Open Database"}, "values": {"bulk_modulus_in_GPa": 107, "shear_modulus_in_GPa": 58, "Young's_modulus_in_GPa": 148}, "notes_on_the_results": {"notes": ["Elastic constants in GPa (atoms relaxed under strains of about 1%, x along a and y in the plane of a and b): C₁₁ = 145, C₁₂ = 80.7, C₁₃ = 63.0, C₂₂ = 169, C₂₃ = 72.6, C₃₃ = 226, C₄₄ = 69.4, C₅₅ = 46.8, C₆₆ = 78.7.", "A polycrystal, by Hill's mean: bulk modulus 107 GPa, shear modulus 58.2 GPa, Young's modulus 148 GPa, Poisson's ratio 0.27."]}, "run_times": {"this_calculation": ["Our DFT code, r²SCAN+D3 relaxation in a fixed cell for the elastic constants, 7 runs (30 atoms, 48 k-points): from 13 s (2 steps) to 79 s (5 steps) on 16 vCPUs, summing to 4.0 min."]}}